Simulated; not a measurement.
{"formula": "SrY", "space_group": "P4/nmm", "property": "electric field gradients and quadrupole couplings", "method": {"name": "r²SCAN", "program": "dft", "known_error": "In our tests on 74 crystals, none a known magnet or with a U, 83 quadrupole couplings lay typically 10% from the measured ones, but small ones can be far off, and in four salts with nearly degenerate d orbitals Fe's Mössbauer splittings were mostly 1.6 to 3 times too large."}, "notes": ["The gradients are for atoms at rest. Vzz is the tensor's principal value of largest size. A coupling is the size of eQVzz/h, for the isotope's tabulated quadrupole moment Q (Stone, IAEA, INDC(NDS)-0833, 2021).", "The remaining notes are on the crystal's structure and ground state.", "r²SCAN can give a metal moments that are too large, or that the real one lacks, and can choose the wrong order."], "caution": "Some of these results are doubtful; see the notes after them.", "values": {"sites": {"Sr": {"Vzz_1e21_V_per_m2": -3.05, "asymmetry": 0.0, "Vzz_axis": "along c", "isotope": "87Sr", "quadrupole_coupling_size_MHz": 22.5, "highest_NQR_line_MHz": 3.75}, "Y": {"Vzz_1e21_V_per_m2": 5.11, "asymmetry": 0.0}}}, "structure": {"origin_choice": 2, "cell": {"a": 3.986, "c": 10.91}, "sites": [["Sr", "2c", 0.25, 0.25, 0.1559], ["Y", "2c", 0.25, 0.25, 0.5931]], "relaxed_in": "r²SCAN", "starting_structure": "a calculated one from the Alexandria database"}, "ground_state": {"method": "r²SCAN", "program": "dft", "energy_above_hull_meV_per_atom": null, "magnetic_order": "ferromagnetic"}, "notes_on_the_results": {"notes": ["At Y, a coarser mesh of k-points may change the gradient by up to a quarter, or by 0.04 × 10²¹ V/m² where it is small.", "The gradients are those of the magnetic state, whose order, uneven filling of the orbitals or slight distortion can give a site a gradient or an asymmetry that the structure's symmetry forbids. Where it makes a site's atoms differ, the largest is given. Vzz runs from −3.05 to −1.51 at Sr and from +3.72 to +5.11 at Y. An NQR line leaves out the hyperfine field of that order, which would split it.", "The remaining notes are on the crystal's structure and ground state.", "A distortion to a lower symmetry shifts atoms by up to 0.01 Å, which is averaged out in the structure that is given."]}, "run_times": {"this_property": ["r²SCAN single point with electric field gradients, 2 runs (4 atoms, spin-polarised): 7.3 min (2,250 k-points) and 16 min (5,600 k-points) on 4 vCPUs (Intel Xeon)."]}}